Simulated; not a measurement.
{"formula": "InPS4", "space_group": "I-4", "property": "surface energy and band edges", "of": {"face": "(1 1 2)", "terminations": ["S, with InP at 2.01 Å beneath it as cut", "S, with 2 S at 0.24 Å beneath it as cut"]}, "method": {"name": "r²SCAN on a slab, with HSE06 for the band edges that are marked so", "program": "dft", "known_error": "In our tests on ten faces, ionisation energies were on average 0.4 eV off in HSE06 and 0.8 in r²SCAN, and up to 1.1 and 1.7 too low (MgO), and seven faces' affinities 0.3 and 0.4 eV off on average, and up to 0.9 and 1.2; the surface energy is untested."}, "notes": ["The band edges are the crystal's own, and leave out the face's states in the gap, which either side may hold.", "The cut parts a slightly buckled plane of atoms, and a face that ends in the whole plane can have very different values.", "The cut breaks 4.0 In–S (2.50 Å) bonds per nm², for the two new faces together.", "The slab's two sides differ, so its energy and stress are their means, and any pair of numbers is in the order of the terminations.", "The slab is bare and stoichiometric. A learned potential (PET-OMat) chose its cut and starting positions, from which r²SCAN relaxed it, with its middle held. A reconstruction may have been missed.", "The remaining notes are on the crystal's structure and ground state.", "The gap in r²SCAN is typically 20 to 30% too narrow, by our tests."], "caution": "Some of these results are doubtful; see the notes after them.", "structure": {"cell": {"a": 5.757, "c": 9.043}, "sites": [["In", "2a", 0, 0, 0], ["P", "2c", 0, 0.5, 0.25], ["S", "8g", 0.1953, 0.2688, 0.3693]], "relaxed_in": "r²SCAN", "starting_structure": "a measured one from the Crystallography Open Database", "slab": {"atoms": 42, "thickness_A": 21.2, "surface_cell": {"a": 6.08, "b": 8.14, "gamma": 90.0}}}, "values": {"mean_surface_energy_J_per_m2": 0.34, "ionisation_energy_eV": [6.46, 7.27], "electron_affinity_eV": [3.59, 4.4], "ionisation_energy_hse06_eV": [6.9, 7.74], "electron_affinity_hse06_eV": [3.4, 4.24], "filled_surface_states_above_valence_top_eV": 0.5, "empty_surface_states_below_conduction_bottom_eV": 0.23, "mean_tensile_surface_stress_averaged_over_directions_N_per_m": 0.1, "outer_atoms_move_out_from_slab_middle_A": [{"S": -0.34}, {"S": -0.1}]}, "ground_state": {"method": "r²SCAN", "program": "dft", "energy_above_hull_meV_per_atom": 0, "magnetic_order": "none"}, "notes_on_the_results": {"notes": ["Relaxing moves S atoms by up to 1.3 Å, so the values are of a face that has rearranged, and may no longer end as it was cut.", "The remaining notes are on the crystal's structure and ground state.", "Learned potentials relaxed some other structures of this formula and put them higher, and DFT didn't calculate them, so one may still be lower."]}, "run_times": {"this_property": ["The learned potential PET-OMat, first guess at the structure, which DFT may not use (6 atoms): 11 s on 4 vCPUs (AMD EPYC).", "The learned potential PET-OMat, screening and relaxations of candidate slabs, 3 runs (at most 128 atoms): from 91 s (1 face) to 4.3 min (13 faces) on 16 vCPUs (AMD EPYC), summing to 7.5 min.", "r²SCAN relaxation in a fixed cell, 6 runs (cell with vacuum): from 18 s (72 atoms, 4 k-points, 6 steps) to 62 s (42 atoms, 6 k-points, 8 steps) on 16 vCPUs, summing to 3.3 min.", "r²SCAN single point, 7 runs (cell with vacuum): from 10 s to 32 s (both of those: 42 atoms, 12 k-points) on 16 vCPUs, summing to 2.2 min.", "r²SCAN single point, 6 runs: from 11 s (6 atoms, 108 k-points) to 34 s (30 atoms, 4 k-points, cell with vacuum) on 4 vCPUs (Intel Xeon), summing to 2.2 min.", "r²SCAN single point with band energies, 3 runs (cell with vacuum): from 49 s (42 atoms, 12 k-points, bands at 18 k-points) to 93 s (72 atoms, 9 k-points, bands at 11 k-points) on 16 vCPUs (Intel Xeon), summing to 3.3 min.", "r²SCAN single point with band energies (6 atoms, 4×4×4 k-mesh, bands at 1 k-point): 7 s on 4 vCPUs (Intel Xeon).", "HSE06 single point with band energies (6 atoms, 4×4×4 k-mesh, bands at 1 k-point): 10 s on 16 vCPUs (AMD EPYC).", "HSE06 single point, 3 runs (cell with vacuum): from 41 s (30 atoms, 4 k-points) to 2.0 min (30 atoms, 6 k-points) on 16 vCPUs, summing to 3.4 min.", "Together these used 5.5 vCPU-hours.", "These runs were for 3 cuts of its faces together."]}}